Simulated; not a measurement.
{"formula": "Ca2Ni2Zn3", "space_group": "C2/m", "property": "plasma frequency and Fermi velocity", "method": {"name": "r²SCAN", "program": "The DFT code and BoltzTraP2 26.3.1", "known_error": "In our tests on 28 metals, its plasma frequencies missed the measured ones by 13% in the median and were mostly too high, most of all in the magnets Fe and FeSn, at 1.7 and 2.6 times the measured."}, "notes": ["BoltzTraP2 interpolated the bands from 1224 irreducible k-points. The sums over the Fermi surface are at 300 K, without spin–orbit coupling. The plasma frequency is Drude's, unscreened. All electrons are taken to have one mean free path λ, which isn't calculated. Correlations that make electrons heavier are left out."], "values": {"plasma_frequency_eV": 4.39, "rms_fermi_velocity_1e5_m_per_s": 5.08, "resistivity_times_mean_free_path_1e-16_ohm_m2": 13.9, "lowest_plasma_frequency_eV": 3.15, "highest_plasma_frequency_eV": 4.91, "resistivity_times_mean_free_path_along_best_axis_1e-16_ohm_m2": 11.4, "resistivity_times_mean_free_path_along_worst_axis_1e-16_ohm_m2": 23.5}, "structure": {"cell": {"a": 10.207, "b": 3.984, "c": 7.003, "beta": 117.89}, "sites": [["Ca", "4i", 0.3625, 0, 0.2319], ["Ni", "4i", 0.3758, 0, 0.8043], ["Zn", "2a", 0, 0, 0], ["Zn", "4i", 0.156, 0, 0.4315]], "relaxed_in": "r²SCAN", "starting_structure": "a calculated one from the Open Quantum Materials Database"}, "ground_state": {"method": "r²SCAN", "program": "dft", "energy_above_hull_meV_per_atom": 0, "magnetic_order": "none"}, "notes_on_the_results": {"notes": ["The plasma frequency is 4.91 eV at 17° from the normal to the ab plane, 4.89 along b and 3.15 at 17° from a, with a root mean square of 4.39. On their own k-mesh, these sums have 0.51 states per eV and atom at the Fermi level.", "The resistivity times λ is 11.4 × 10⁻¹⁶ Ω m² at 19° from the normal to the ab plane, 11.8 along b and 23.5 at 19° from a, with a harmonic mean of 13.9."]}, "run_times": {"this_property": ["r²SCAN single point with band energies, 5 runs (7 atoms, 400 k-points): from 11 s (bands at 186 k-points) to 22 s (bands at 1,224 k-points) on 16 vCPUs (AMD EPYC), summing to 72 s.", "BoltzTraP2, band interpolation and Boltzmann transport, 3 runs (7 atoms, 5 bands): from 6 s (186 irreducible k-points) to 9 s (1,224 irreducible k-points) on 4 vCPUs (Intel Xeon), summing to 21 s.", "Together these used 21 vCPU-minutes."]}}